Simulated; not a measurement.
{"formula": "NiCo5Te8", "space_group": "F-43m", "property": "Bader charges", "method": {"name": "r²SCAN, with Bader's analysis of the density", "program": "our DFT code", "known_error": "In our tests on over 100 crystals, our DFT code's and VASP's mean charges of an element differed by 0.01 e in the median, and by about 0.3 e at most, in perchlorates, where our DFT code's match a calculation with all the electrons."}, "notes": ["Sites are numbered by element in the order of the structure's list, and are given only where an element's atoms differ by 0.05 e or more.", "A Bader charge is not an oxidation state: in a salt it's usually smaller, and in an alloy it also counts how the atoms share the space.", "Our own script averages the atoms' charges, and gives any maximum of the density on a bond between two like atoms of a non-metal or metalloid to those atoms.", "Electrons between the atoms, as in an electride, count as an atom's unless the density has a maximum there.", "The values leave out spin–orbit coupling.", "The remaining notes are on the crystal's structure and ground state.", "r²SCAN can give a metal moments that are too large, or that the real one lacks, and can choose the wrong order.", "r²SCAN puts the magnetic metals Cr, Fe and Co too low in energy beside many of their compounds, so this crystal's energy above the hull may be too high."], "values": {"mean_charges_e": {"Ni": 0.03, "Co": 0.17, "Te": -0.11}, "charges_of_unlike_sites_e": {"Co1": 0.27, "Co2": 0.15, "Te1": -0.14, "Te2": -0.08}, "mean_basin_volumes_Å3": {"Ni": 16.3, "Co": 12.8, "Te": 27.2}}, "structure": {"cell": {"a": 10.603}, "sites": [["Ni", "4a", 0, 0, 0], ["Co", "4c", 0.25, 0.25, 0.25], ["Co", "16e", 0.6256, 0.6256, 0.6256], ["Te", "16e", 0.385, 0.385, 0.385], ["Te", "16e", 0.8658, 0.8658, 0.8658]], "relaxed_in": "r²SCAN", "starting_structure": "a guess, made by putting other elements into another crystal's structure, and relaxing or resizing it with learned potentials"}, "ground_state": {"method": "r²SCAN", "program": "our DFT code", "energy_above_hull_meV_per_atom": 34, "magnetic_order": "ferromagnetic"}, "run_times": {"this_property": ["Our DFT code, r²SCAN single point with Bader charges (14 atoms, 7×7×7 k-mesh, spin-polarised): 1.7 min on 16 vCPUs (Intel Xeon)."]}}